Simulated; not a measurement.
{"formula": "C12H13N5O2", "space_group": "P-1", "property": "relaxed structure and formation energy", "method": {"name": "r²SCAN+rVV10", "program": "dft", "known_error": "On molecular and organic crystals with hydrogen in our tests, none with a Hubbard U, it put 14 formation energies 0.1 eV per atom below their measured enthalpies, and made volumes 5% too small, on average. Its competing phases and elements may have used any of our builds. Put on one zero, their energies agreed within 0.13 meV per atom in nine of ten, but about one magnetic run in fifty ended in another state."}, "notes": ["The hull is built from a list of measured and predicted phases of these elements, in the same method. Most of those were relaxed by a learned potential and then loosely by DFT, which in a few left the potential's cell as it was.", "The formation energy leaves out zero-point energy, which matters with so much hydrogen, and in our tests those of compounds rich in N–H bonds lay 0.06 to 0.19 eV per atom below their measured enthalpies.", "The cohesive energy is relative to free atoms, and not to free molecules.", "An organic compound can lie far above the hull and still keep, since its bonds change only over high barriers.", "The groups are judged by their atoms' distances, and leave out bonds to metals.", "A label such as C1 counts that element's sites, in the structure's order.", "The formation energy is relative to graphite, H₂ molecules, O₂ molecules and N₂ molecules.", "Our list of phases has no other structure of this formula, so none was compared."], "caution": "Some of these results are doubtful; see the notes after them.", "values": {"formation_energy_eV_per_atom": -0.114, "energy_above_hull_meV_per_atom": 247, "cohesive_energy_eV_per_atom": 4.88, "band_gap_eV": 1.87, "gap_is_direct": true, "least_direct_gap_eV": 1.87, "density_g_per_cm3": 1.5, "volume_Å3_per_atom": 8.96, "magnetic_order": "none", "covalent_groups_of_non_metals_per_formula_unit": {"C12H13N5O2": 1}, "dimensions_of_bonding": 0, "is_polar": false, "nearest_neighbours_Å": {"H–N": 1.0, "C–H": 1.08, "O–N": 1.28, "C–N": 1.3, "C–O": 1.32, "C–C": 1.38}, "neighbours": {"C1 and C11": "1 N at 1.34 to 1.40 Å and 2 C at 1.40 to 1.45 Å", "C2": "3 N (1 at 1.33, 1 at 1.34 and 1 at 1.36 Å)", "C3": "1 N at 1.30 Å, 1 O at 1.32 Å and 1 C at 1.44 Å", "C4": "3 H (2 at 1.09 and 1 at 1.10 Å) and 1 C at 1.50 Å", "C5": "2 N at 1.33 and 1.34 Å and 1 C at 1.45 Å", "C6, C9, C10 and C12": "1 H at 1.08 to 1.09 Å and 2 C at 1.38 to 1.40 Å (C–C–C 119 to 122°)", "C7": "3 C (1 at 1.39, 1 at 1.40 and 1 at 1.50 Å)", "C8": "3 H at 1.09 Å and 1 O at 1.44 Å", "H1, H3, H4, H5, H7, H9, H10, H11, H12 and H13": "1 C at 1.08 to 1.10 Å", "H2": "1 N at 1.03 Å, facing 1 N at 1.92 Å (N–H···N 178°)", "H6": "1 N at 1.00 Å", "H8": "1 N at 1.03 Å, facing 1 O at 1.69 Å (N–H···O 141°)", "O1": "2 C at 1.32 and 1.44 Å (117° apart)", "O2": "1 N at 1.28 Å", "N1 and N4": "2 C at 1.30 to 1.36 Å (116 to 117° apart)", "N2": "1 O at 1.28 Å and 1 C at 1.34 Å (O–N–C 119°)", "N3": "2 H at 1.00 and 1.03 Å (120° apart) and 1 C at 1.33 Å", "N5": "1 H at 1.03 Å and 2 C at 1.34 and 1.40 Å (C–N–C 131°)"}, "lowest_mixture_of_other_formulas": [{"formula": "NH4CH2O2N", "space_group": "Ibam", "share_of_atoms": 0.344, "formation_energy_eV_per_atom": -0.731, "structure_is_from": "the Materials Project"}, {"formula": "C", "share_of_atoms": 0.328}, {"formula": "NH3", "space_group": "P2_13", "share_of_atoms": 0.25, "formation_energy_eV_per_atom": -0.365, "structure_is_from": "the Materials Project"}, {"formula": "C3H6N6", "space_group": "P2_1/c", "share_of_atoms": 0.078, "formation_energy_eV_per_atom": -0.23}], "energy_above_that_mixture_meV_per_atom": 247}, "structure": {"cell": {"a": 6.826, "b": 7.412, "c": 12.147, "alpha": 104.84, "beta": 93.66, "gamma": 103.17}, "sites": [["C", "2i", 0.0502, 0.2035, 0.3271], ["C", "2i", 0.0746, 0.1507, 0.6429], ["C", "2i", 0.125, 0.8522, 0.6178], ["C", "2i", 0.1286, 0.3239, 0.9663], ["C", "2i", 0.1519, 0.052, 0.286], ["C", "2i", 0.2541, 0.0214, 0.9089], ["C", "2i", 0.2775, 0.2165, 0.9157], ["C", "2i", 0.3934, 0.7691, 0.5201], ["C", "2i", 0.392, 0.9231, 0.8617], ["C", "2i", 0.4143, 0.7872, 0.1745], ["C", "2i", 0.4408, 0.9823, 0.1811], ["C", "2i", 0.4455, 0.3083, 0.8733], ["H", "2i", -0.0276, 0.2378, 0.9383], ["H", "2i", 0.0573, 0.4277, 0.6477], ["H", "2i", 0.1435, 0.4565, 0.9406], ["H", "2i", 0.1529, 0.3647, 0.0603], ["H", "2i", 0.1245, 0.9445, 0.9402], ["H", "2i", 0.2627, 0.3508, 0.5884], ["H", "2i", 0.289, 0.7115, 0.2084], ["H", "2i", 0.3397, 0.2356, 0.2263], ["H", "2i", 0.3385, 0.7763, 0.4355], ["H", "2i", 0.3703, 0.7713, 0.8569], ["H", "2i", 0.4668, 0.6512, 0.5118], ["H", "2i", 0.4674, 0.4593, 0.8764], ["H", "2i", 0.4968, 0.9054, 0.5683], ["O", "2i", 0.2247, 0.719, 0.5817], ["O", "2i", 0.2553, 0.4365, 0.2701], ["N", "2i", 0.0906, 0.8798, 0.3037], ["N", "2i", 0.0994, 0.3842, 0.318], ["N", "2i", 0.1374, 0.3245, 0.6268], ["N", "2i", 0.1863, 0.0229, 0.6025], ["N", "2i", 0.3104, 0.0937, 0.2286]], "relaxed_in": "r²SCAN+rVV10", "before_relaxation": {"source": "a measured one from the Crystallography Open Database", "space_group": "P-1", "cell": {"a": 6.975, "b": 7.47, "c": 12.161, "alpha": 102.9, "beta": 92.64, "gamma": 101.14}, "sites": [["C", "2i", 0.0399, 0.2013, 0.3247], ["C", "2i", 0.0751, 0.145, 0.6415], ["C", "2i", 0.1284, 0.8498, 0.618], ["C", "2i", 0.1338, 0.3263, 0.9613], ["C", "2i", 0.145, 0.0515, 0.2851], ["C", "2i", 0.2654, 0.028, 0.9069], ["C", "2i", 0.2836, 0.2193, 0.9118], ["C", "2i", 0.3908, 0.7622, 0.5161], ["C", "2i", 0.4044, 0.9305, 0.8603], ["C", "2i", 0.4119, 0.7873, 0.1781], ["C", "2i", 0.4353, 0.9794, 0.1827], ["C", "2i", 0.4472, 0.3052, 0.8686], ["H", "2i", 0.0018, 0.2494, 0.9368], ["H", "2i", 0.0646, 0.4201, 0.6452], ["H", "2i", 0.147, 0.4427, 0.9352], ["H", "2i", 0.155, 0.3566, 0.0442], ["H", "2i", 0.1558, 0.9633, 0.9361], ["H", "2i", 0.2695, 0.3386, 0.5905], ["H", "2i", 0.3014, 0.7222, 0.2063], ["H", "2i", 0.3356, 0.2086, 0.2238], ["H", "2i", 0.3415, 0.7859, 0.4451], ["H", "2i", 0.3887, 0.8006, 0.8581], ["H", "2i", 0.4588, 0.6575, 0.4993], ["H", "2i", 0.4634, 0.4354, 0.8711], ["H", "2i", 0.4823, 0.875, 0.5598], ["O", "2i", 0.2279, 0.7154, 0.5814], ["O", "2i", 0.2389, 0.4282, 0.2644], ["N", "2i", 0.0858, 0.8819, 0.3043], ["N", "2i", 0.0875, 0.38, 0.3143], ["N", "2i", 0.1361, 0.3143, 0.6227], ["N", "2i", 0.1876, 0.0162, 0.5999], ["N", "2i", 0.301, 0.0909, 0.2287]]}}, "measured": ["Measured at 120 K: a = 6.975 Å, b = 7.470 Å, c = 12.161 Å, α = 102.90°, β = 92.64° and γ = 101.14° (Acta Crystallographica C, 2012; COD 2018482). The relaxed volume is 4.9% smaller. In the measured cell, the relaxed fractional coordinates put every atom but H within 0.13 Å of its measured place, and every H within 0.25 Å. A measured place of H is often rough, above all where it was found with X-rays, which hardly see H and put it too near the atom that it is bonded to."], "notes_on_the_results": {"notes": ["DFT reaches this structure both by itself and after a learned potential has taken the relaxation's first steps. No distortion of lower symmetry was looked for, except any that an order of spins or orbitals brings, so the crystal may be unstable against one.", "The strongest bonds, judged by their lengths, form separate C₁₂H₁₃O₂N₅ groups, and the shortest contact between those is H–N at 1.92 Å. Between atoms other than H it is N–N at 2.95 Å.", "No moments survive from a start with parallel spins.", "The band gap is direct, at the zone-boundary point k = (0, 0.5, −0.5). The valence bands are as high at the zone-boundary point k = (0.5, −0.5, 0.5), to within 0.01 eV. Here k is in the reciprocal axes of the conventional cell.", "In our tests on crystals of molecules, so narrow a gap in r²SCAN+rVV10 was typically 25 to 40% narrower than HSE06's, which may itself be too narrow."]}, "run_times": {"relaxation_and_ground_state": ["The learned potential PET-MAD, first guess at the structure, which DFT may not use (64 atoms): 64 s on 4 vCPUs (AMD EPYC).", "r²SCAN+rVV10 single point, 2 runs (64 atoms, 18 k-points, spin-polarised): 15 to 16 s each on 16 vCPUs (AMD EPYC).", "r²SCAN+rVV10 relaxation, 5 runs (64 atoms): from 12 s (18 k-points, 2 steps) to 29 s (18 k-points, 16 steps) on 16 vCPUs (AMD EPYC), summing to 1.8 min.", "r²SCAN+rVV10 single point with band energies, 2 runs (64 atoms, 18 k-points): 17 s (bands at 62 k-points) and 20 s (bands at 90 k-points) on 16 vCPUs (AMD EPYC).", "Together these used 51 vCPU-minutes."]}}